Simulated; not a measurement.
{"material": "amorphous SiO₂/largely crystalline HfO₂ with an oxide layer of 75% Sn and 25% Ge", "family": "dipole layers between amorphous silica and largely crystalline hafnia", "design": {"dopant": "Sn", "codopant": "Ge", "share": 25}, "added_cations_1e14_per_cm2": {"Ge": 1.81, "Sn": 5.44}, "method": "Learned potentials made this structure. NEP89 quenched the two films, and PET-MAD relaxed them, and then, with every mass set to 25 u, melted the middle of the stack at 5000 K, held it at 3200 K for 4.5 ps, cooled it to 1400 K in 9 ps and then to 100 K, and relaxed it. r²SCAN at 500 eV (PAW, Γ point, dipole correction) then relaxed it for up to 12 steps, towards 0.12 eV/Å. Atoms tagged 0 stayed where the potentials put them, and those tagged 2 moved as one body. The undoped stacks' and crystalline oxides' values were calculated beforehand in the DFT code, with the same PAW files. A threshold shift is the vacuum step of a blank, which is the same stack with a layer of HfO₂, less this stack's.", "check_against_measurements": "This method missed its check: for six elements, differences between mean shifts were 0.32 V off, where 0.25 was allowed and predicting no change gives 0.44. That supports a large change's direction, and not its size. The other quantities are unchecked. No measured shift was compared for Ge. No measured shift was compared for Sn.", "limits": "There is no silicon channel, gate metal or fixed charge, and the layer was put at the interface by hand. The potentials have no explicit long-range electrostatics. PET-MAD's energies favour large dipoles more than r²SCAN's do, so it probably exaggerates differences between layers. The slab's free faces can set its gap. The melt's height is fixed by an assumed volume for each oxide, which the added thickness mostly repeats.", "note": "This is one small glass. Its step scatters from glass to glass by 0.6 to 1.2 V, depending on the layer, so only the mean of many is a prediction. A state's shares are as the DFT code divides it among the atoms, and another division would give other shares.", "zero_of_the_shifts": "The blank only adds HfO₂ to HfO₂, which should shift nothing, yet its vacuum step lies 0.26 ± 0.05 V from that of the stack with no layer, for an unknown cause. So the zero of these shifts is unsure by about that much, and those from the blank were mostly more negative than the measured ones.", "threshold_shift_of_all_cells_V": {"mean": 0.03, "standard_error": 0.074, "cells": 123, "mean_from_the_stack_with_no_layer": 0.295}, "r2SCAN": {"vacuum_step_hafnia_less_silica_eV": -1.731, "slab_gap_eV": 3.421, "highest_filled_state_shares": {"O": 0.95, "Si": 0.0, "Hf": 0.05, "Ge": 0.0, "Sn": 0.0}, "lowest_empty_state_shares": {"O": 0.59, "Si": 0.03, "Hf": 0.06, "Ge": 0.0, "Sn": 0.31}, "threshold_shift_V": 0.105, "largest_force_left_eV_per_angstrom": 0.054, "dopants": {"Ge": {"effective_coordination_number": 3.96, "oxygen_bond_angstrom": 1.735, "share_of_its_oxygens_on_Si": 0.5, "share_of_its_oxygens_on_Hf": 0.38}, "Sn": {"effective_coordination_number": 4.93, "oxygen_bond_angstrom": 2.025, "share_of_its_oxygens_on_Si": 0.27, "share_of_its_oxygens_on_Hf": 0.65}}, "Si_O_Si_bridges": 41, "oxygens_on_one_Si": 14, "O_O_bonds": 0}, "structure_from_the_learned_potentials": {"cell_angstrom": [10.5, 10.5, 30.0], "elements": "O Si O O O O O O O O O O O Si Si Si O O Si Si O O O O Si Si O Si Si O Si O Si O O O O Si O Si Si O O O Si O O O O O Si O O O O O O O Si O Si O Si O O Si Si Si Si O O O O Hf O O O Hf O O O Hf O O Hf O O Hf Hf O O Hf O O O O Hf O O O O Hf Hf O Hf O Hf Hf O Hf O O O Hf O O Hf O O Hf O O O Hf Hf O Hf O O O O Hf Hf O O Hf O O O O O Hf O O Ge O Sn O O Sn O O O O O Sn O O O Sn Sn Sn O O O Ge O O", "tags": "100110001110111100110010000011100110110001111101011010011110000111001100121121222111221122211111122121222221211212221121221121112212211221112221111111111111111111111111", "positions_angstrom": [[7.779, 6.744, 12.827], [8.002, 7.991, 6.347], [7.133, 3.147, 7.718], [7.822, 6.608, 9.813], [0.538, 2.574, 10.973], [8.863, 3.274, 5.81], [6.727, 7.056, 5.96], [1.797, 2.548, 8.797], [6.733, 4.398, 17.679], [4.107, 0.874, 13.167], [2.221, 5.752, 11.213], [3.029, 1.208, 6.883], [1.468, 9.426, 11.484], [7.698, 7.111, 14.417], [8.538, 5.388, 12.298], [1.577, 2.761, 12.217], [7.755, 9.486, 5.685], [6.931, 1.698, 5.461], [4.272, 2.454, 12.799], [7.383, 10.0, 15.084], [6.109, 5.636, 8.093], [7.339, 0.576, 7.821], [8.437, 2.355, 12.122], [2.779, 5.827, 8.698], [5.842, 5.8, 6.506], [6.678, 1.872, 8.588], [9.803, 2.257, 8.266], [6.895, 0.259, 6.262], [4.512, 8.905, 9.741], [1.552, 1.633, 13.392], [0.907, 5.606, 12.146], [10.271, 7.116, 8.478], [10.006, 3.238, 6.947], [0.21, 0.378, 9.722], [5.737, 2.824, 12.285], [5.298, 10.439, 6.265], [4.928, 5.826, 10.362], [7.115, 2.968, 11.485], [10.113, 4.796, 7.393], [2.876, 5.554, 7.099], [8.895, 7.682, 9.136], [6.996, 2.161, 10.1], [9.937, 5.583, 11.439], [4.653, 9.931, 10.957], [0.33, 7.073, 14.755], [9.716, 10.39, 12.254], [8.03, 8.326, 7.931], [3.897, 3.172, 14.208], [1.516, 6.285, 6.514], [6.911, 8.507, 14.677], [10.482, 9.818, 10.947], [4.183, 9.732, 8.43], [7.42, 0.405, 13.76], [0.881, 2.665, 6.298], [4.234, 6.1, 6.375], [0.809, 6.775, 13.235], [1.102, 4.167, 12.956], [3.321, 7.883, 10.174], [3.335, 6.264, 10.146], [3.01, 3.944, 6.905], [10.464, 6.344, 7.054], [6.355, 4.455, 5.69], [4.367, 0.51, 7.468], [7.471, 4.546, 11.395], [9.507, 8.667, 10.299], [6.205, 6.466, 9.485], [2.219, 2.569, 7.217], [7.271, 3.165, 6.105], [0.428, 1.95, 9.452], [5.811, 8.033, 9.394], [9.401, 7.14, 6.048], [5.075, 1.674, 8.371], [0.143, 9.842, 20.303], [9.123, 9.966, 24.111], [5.378, 9.626, 19.096], [0.314, 6.996, 20.843], [5.623, 8.502, 22.718], [7.918, 3.459, 18.871], [2.123, 0.725, 22.531], [2.124, 3.25, 22.72], [7.374, 0.759, 24.487], [7.326, 8.491, 19.276], [4.15, 8.824, 17.09], [4.205, 7.219, 20.761], [7.372, 7.384, 23.008], [3.871, 6.01, 24.479], [9.703, 4.35, 19.326], [0.371, 2.792, 18.017], [2.124, 9.967, 24.112], [3.874, 8.818, 24.539], [9.121, 0.719, 22.528], [5.743, 0.74, 20.407], [7.348, 2.002, 20.701], [4.067, 4.589, 17.353], [3.22, 0.02, 15.61], [7.312, 7.222, 20.874], [3.695, 3.035, 18.706], [3.873, 0.76, 24.483], [2.123, 8.5, 22.72], [9.346, 3.624, 16.88], [5.624, 5.976, 22.526], [2.253, 5.432, 16.96], [3.873, 2.135, 23.012], [9.123, 3.245, 22.723], [5.623, 4.719, 24.108], [7.37, 3.569, 24.538], [3.872, 7.386, 23.009], [10.063, 3.771, 15.063], [7.372, 8.818, 24.534], [3.842, 8.047, 18.973], [3.846, 1.492, 20.808], [0.374, 3.566, 24.538], [0.292, 1.07, 16.952], [5.624, 9.968, 24.111], [9.125, 8.497, 22.72], [0.37, 6.008, 24.488], [9.082, 0.62, 20.383], [1.266, 8.276, 15.229], [9.126, 5.969, 22.527], [1.897, 0.597, 20.47], [2.117, 5.974, 22.529], [3.874, 3.569, 24.537], [7.424, 4.74, 20.391], [4.748, 0.311, 17.172], [0.373, 7.38, 23.013], [2.173, 6.969, 18.316], [5.626, 5.735, 20.461], [5.436, 1.719, 18.66], [0.374, 8.816, 24.539], [7.372, 6.01, 24.479], [4.531, 4.216, 20.077], [2.123, 4.718, 24.111], [7.372, 2.132, 23.013], [0.674, 5.719, 15.638], [0.305, 1.801, 20.93], [0.374, 2.132, 23.012], [5.623, 3.252, 22.717], [2.083, 1.718, 18.865], [5.762, 6.926, 18.553], [2.491, 9.296, 19.665], [5.626, 0.726, 22.53], [9.123, 4.717, 24.111], [0.371, 0.757, 24.483], [1.872, 4.17, 18.46], [8.911, 1.101, 13.191], [8.539, 9.958, 18.461], [3.214, 9.856, 12.282], [3.119, 2.847, 11.682], [3.766, 6.539, 15.921], [0.589, 8.149, 19.248], [7.385, 9.901, 20.696], [9.182, 1.866, 18.823], [3.799, 2.058, 16.841], [6.352, 0.129, 16.155], [8.956, 4.687, 13.707], [9.12, 5.918, 20.429], [9.242, 7.302, 14.924], [3.69, 8.394, 13.466], [1.422, 3.301, 16.024], [3.208, 8.468, 15.343], [5.599, 5.718, 16.742], [2.654, 1.903, 15.146], [8.87, 9.926, 15.702], [0.405, 8.905, 17.481], [9.033, 7.355, 18.956], [9.785, 10.185, 17.149], [9.667, 1.959, 14.48], [6.852, 6.023, 15.28]]}, "structure_after_r2SCAN": {"cell_angstrom": [10.5, 10.5, 30.0], "elements": "O Si O O O O O O O O O O O Si Si Si O O Si Si O O O O Si Si O Si Si O Si O Si O O O O Si O Si Si O O O Si O O O O O Si O O O O O O O Si O Si O Si O O Si Si Si Si O O O O Hf O O O Hf O O O Hf O O Hf O O Hf Hf O O Hf O O O O Hf O O O O Hf Hf O Hf O Hf Hf O Hf O O O Hf O O Hf O O Hf O O O Hf Hf O Hf O O O O Hf Hf O O Hf O O O O O Hf O O Ge O Sn O O Sn O O O O O Sn O O O Sn Sn Sn O O O Ge O O", "tags": "100110001110111100110010000011100110110001111101011010011110000111001100121121222111221122211111122121222221211212221121221121112212211221112221111111111111111111111111", "positions_angstrom": [[7.711, 6.626, 12.865], [8.002, 7.991, 6.347], [7.133, 3.147, 7.718], [7.817, 6.608, 9.818], [0.496, 2.578, 10.96], [8.863, 3.274, 5.81], [6.727, 7.056, 5.96], [1.797, 2.548, 8.797], [6.615, 4.144, 17.621], [3.998, 0.799, 13.194], [2.186, 5.751, 11.206], [3.029, 1.208, 6.883], [1.447, 9.392, 11.502], [7.624, 6.974, 14.456], [8.506, 5.296, 12.323], [1.523, 2.722, 12.216], [7.755, 9.486, 5.685], [6.931, 1.698, 5.461], [4.217, 2.377, 12.802], [7.272, 9.858, 15.085], [6.109, 5.636, 8.093], [7.339, 0.576, 7.821], [8.358, 2.262, 12.186], [2.779, 5.827, 8.698], [5.842, 5.8, 6.506], [6.678, 1.872, 8.588], [9.803, 2.257, 8.266], [6.895, 0.259, 6.262], [4.511, 8.9, 9.736], [1.452, 1.611, 13.402], [0.871, 5.565, 12.138], [10.271, 7.116, 8.478], [10.006, 3.238, 6.947], [0.235, 0.37, 9.733], [5.679, 2.736, 12.279], [5.298, 10.439, 6.265], [4.918, 5.827, 10.364], [7.073, 2.895, 11.505], [10.113, 4.796, 7.393], [2.876, 5.554, 7.099], [8.895, 7.682, 9.136], [6.993, 2.122, 10.104], [9.891, 5.524, 11.45], [4.654, 9.906, 10.973], [0.25, 6.957, 14.77], [9.697, 10.351, 12.257], [8.03, 8.326, 7.931], [3.86, 3.084, 14.222], [1.516, 6.285, 6.514], [6.806, 8.353, 14.718], [10.474, 9.804, 10.948], [4.183, 9.732, 8.43], [7.332, 0.235, 13.738], [0.881, 2.665, 6.298], [4.234, 6.1, 6.375], [0.742, 6.715, 13.245], [1.088, 4.136, 12.946], [3.318, 7.88, 10.188], [3.323, 6.255, 10.151], [3.01, 3.944, 6.905], [10.464, 6.344, 7.054], [6.355, 4.455, 5.69], [4.367, 0.51, 7.468], [7.442, 4.467, 11.412], [9.496, 8.666, 10.295], [6.201, 6.462, 9.485], [2.219, 2.569, 7.217], [7.271, 3.165, 6.105], [0.423, 1.944, 9.446], [5.802, 8.025, 9.384], [9.401, 7.14, 6.048], [5.075, 1.674, 8.371], [0.017, 9.61, 20.28], [8.991, 9.676, 24.138], [5.25, 9.386, 19.133], [0.188, 6.748, 20.863], [5.491, 8.212, 22.745], [7.802, 3.252, 18.852], [1.991, 0.435, 22.558], [1.992, 2.96, 22.747], [7.242, 0.469, 24.514], [7.197, 8.268, 19.297], [4.017, 8.645, 17.107], [4.069, 6.975, 20.769], [7.24, 7.093, 23.035], [3.74, 5.72, 24.506], [9.591, 4.123, 19.371], [0.264, 2.577, 18.064], [1.992, 9.677, 24.14], [3.742, 8.528, 24.566], [8.989, 0.429, 22.556], [5.612, 0.493, 20.438], [7.219, 1.739, 20.75], [3.964, 4.43, 17.377], [3.129, -0.133, 15.614], [7.187, 6.969, 20.897], [3.588, 2.853, 18.688], [3.742, 0.47, 24.51], [1.992, 8.21, 22.748], [9.296, 3.458, 16.91], [5.492, 5.686, 22.553], [2.148, 5.238, 16.937], [3.741, 1.845, 23.039], [8.991, 2.955, 22.75], [5.491, 4.429, 24.135], [7.238, 3.279, 24.565], [3.74, 7.096, 23.037], [10.002, 3.617, 15.085], [7.24, 8.527, 24.562], [3.715, 7.828, 18.985], [3.724, 1.217, 20.876], [0.243, 3.276, 24.565], [0.19, 0.836, 17.05], [5.492, 9.678, 24.138], [8.993, 8.206, 22.747], [0.239, 5.718, 24.515], [8.95, 0.39, 20.399], [1.184, 8.16, 15.254], [8.995, 5.679, 22.554], [1.788, 0.37, 20.487], [1.986, 5.684, 22.556], [3.742, 3.279, 24.565], [7.294, 4.516, 20.361], [4.627, 0.123, 17.185], [0.241, 7.09, 23.04], [2.045, 6.761, 18.316], [5.493, 5.511, 20.486], [5.285, 1.486, 18.701], [0.242, 8.526, 24.566], [7.241, 5.72, 24.506], [4.439, 3.972, 20.092], [1.991, 4.428, 24.138], [7.24, 1.842, 23.04], [0.586, 5.582, 15.619], [0.178, 1.546, 20.944], [0.242, 1.841, 23.039], [5.491, 2.962, 22.744], [2.011, 1.52, 18.897], [5.643, 6.694, 18.557], [2.373, 9.078, 19.673], [5.494, 0.436, 22.558], [8.991, 4.427, 24.139], [0.239, 0.467, 24.51], [1.763, 3.976, 18.439], [8.822, 0.979, 13.22], [8.389, 9.735, 18.467], [3.211, 9.736, 12.274], [3.069, 2.774, 11.689], [3.67, 6.358, 15.915], [0.458, 7.903, 19.256], [7.271, 9.645, 20.724], [9.043, 1.659, 18.848], [3.732, 1.897, 16.822], [6.221, -0.021, 16.144], [8.932, 4.578, 13.72], [8.991, 5.688, 20.454], [9.165, 7.194, 14.953], [3.666, 8.28, 13.469], [1.353, 3.13, 16.005], [3.124, 8.303, 15.335], [5.507, 5.521, 16.749], [2.622, 1.77, 15.107], [8.758, 9.81, 15.705], [0.22, 8.632, 17.483], [8.908, 7.119, 18.991], [9.656, 9.962, 17.174], [9.552, 1.811, 14.537], [6.802, 5.885, 15.342]]}, "run_times": ["melt and quench of 2 cells with the learned potential PET-MAD, 64 runs (168 atoms): 3,478 to 8,667 s each on 4 vCPUs (AMD EPYC).", "r²SCAN relaxation, 128 runs (168 atoms): 98 to 833 s each on 16 vCPUs (AMD EPYC, Intel Xeon).", "HSE06 single point, 4 runs (168 atoms): 520 to 907 s each on 16 vCPUs (AMD EPYC, Intel Xeon)."]}